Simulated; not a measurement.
{"formula": "Ca3FeN3", "space_group": "P6_3/m", "property": "orbital make-up of the electronic states", "method": {"name": "r²SCAN, with Löwdin's projections of the states", "program": "our DFT code", "known_error": "In our tests on 61 crystals, our DFT code and VASP agreed within 0.05 eV on a centre and 1 point on a share nine times in ten, but another choice of orbitals often changes a share by 10 to 60% of itself, and typically moves a centre by 0.1 eV, or by 0.3 for an early metal's d and 0.7 for a metal's p."}, "notes": ["Our DFT code projects the states on free atoms' orbitals, made orthogonal by Löwdin's method, and our own script averages over energy, so counts and shares are approximate.", "A shell's centre is the mean energy of the middle 80% of its filled states, over all its element's atoms, and its marks are the means around their 10% and 90% points. Its count includes its share of the bonds, so a formally empty shell has one too.", "What a shell has below the lowest energy that is counted, as in the 2s bands of N, O and F, is left out, so its count can be short.", "Energies are from the Fermi level, and states are counted down to −12 eV. A shell may have gaps between its marks, so its centre is a mean and needn't be a level. Weight in a distant band can pull a mark far out, and the centre too.", "Densities of states are of both spins, and are converged to about 5%, except beside narrow peaks and in dips. Those at the Fermi level are averaged over about 0.1 eV, so beside a steep edge they take in its tail.", "The rest of the states lies in shells that aren't named, such as most elements' outer s, or in no orbital, as between the atoms. Most metals' empty p shells aren't projected on, so their neighbours' counts and shares take in part of that weight.", "The empty d shell of Ca is projected on for the shares, and not for the counts.", "The d shell of Ca is wide enough to take in part of the neighbours' states, so its weight at the Fermi level can be too high.", "The remaining notes are on the crystal's structure and ground state.", "r²SCAN can give a metal moments that are too large, or that the real one lacks, and can choose the wrong order."], "caution": "The crystal's structure or ground state is in some doubt; see the notes after the results.", "structure": {"cell": {"a": 7.166, "c": 4.963}, "sites": [["Ca", "6h", 0.3597, 0.0844, 0.25], ["Fe", "2c", "1/3", "2/3", 0.25], ["N", "6h", 0.1045, 0.6969, 0.25]], "relaxed_in": "r²SCAN", "starting_structure": "a calculated one from the Materials Project"}, "values": {"filled_shells": {"Fe 3d": {"electrons_per_atom": 6.3, "centre_eV": -3.85, "lower_mark_eV": -5.6, "upper_mark_eV": -1.4}, "N 2p": {"electrons_per_atom": 4.5, "centre_eV": -3.52, "lower_mark_eV": -5.1, "upper_mark_eV": -1.8}}, "states_at_the_fermi_level_per_eV_per_atom": 0.16, "mean_states_per_eV_per_atom_in_ranges_from_the_fermi_level": {"−1.5 to 0 eV": 0.24, "−0.3 to 0 eV": 0.099, "0 to 0.3 eV": 0.35, "0 to 1.5 eV": 0.5}, "shares_at_the_fermi_level_percent": {"N 2p": 38, "Fe 3d": 29, "Ca 3d": 26, "the rest": 7}, "states_at_the_fermi_level_per_eV_per_atom_of_its_element": {"Ca 3d": 0.095, "Fe 3d": 0.32, "N 2p": 0.14}}, "ground_state": {"method": "r²SCAN", "program": "our DFT code", "energy_above_hull_meV_per_atom": 0, "magnetic_order": "antiferromagnetic"}, "notes_on_the_results": {"notes": ["Within 1.5 eV of the Fermi level the density of states, per eV and atom and averaged over about 0.1 eV, is highest (1.25) at +1.05 eV. It stays above half of that from +0.88 to +1.28 eV. Unaveraged, it is under 0.002, as in a gap or a very light band, from about −0.99 to −0.64 eV.", "The remaining notes are on the crystal's structure and ground state.", "The Fe ions lie on a symmetry axis and, by a rough count from the net moment, may have their d level partly filled. Uniform strains that split it led to no clearly lower state, but no run started from a Jahn–Teller distortion that alternates from ion to ion. So r²SCAN could have missed a gap that needs such a distortion, or an order of the orbitals or charges.", "The ground state's bands, in r²SCAN, touch or overlap only slightly, and that functional can close a real gap."]}, "run_times": {"this_property": ["Our DFT code, r²SCAN single point with density of states, 2 runs (14 atoms, 252 k-points, 1,573-point k-mesh for the density of states, spin-polarised): 63 s each on 16 vCPUs (AMD EPYC).", "Of these, the runs added for the analysis of the shells (methods run: r²SCAN) used 17 vCPU-minutes.", "Of these, the runs added for the analysis of the Fermi level (methods run: r²SCAN) used 17 vCPU-minutes.", "A calculation may also rest on runs that weren't added for it."]}}